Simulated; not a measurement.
{"formula": "UBe13", "space_group": "Fm-3c", "property": "relaxed structure and formation energy", "method": {"name": "r²SCAN", "program": "dft", "known_error": "On compounds of Pa to Cm in our tests, with or without rVV10, it missed over 50 measured formation enthalpies by 0.07 to 0.08 eV per atom and 147 volumes by 2.2% on average."}, "notes": ["A learned potential took the relaxation's first steps, and DFT finished it. No distortion of lower symmetry was looked for, except any that an order of spins or orbitals brings, so the crystal may be unstable against one.", "The values with spin–orbit coupling rest on a further run, with no atom moved and the spins started along c. All the others leave it out. With Pa to Cm we haven't tested the coupling's effect on the formation energy, which can differ much between functionals.", "The hull is built from a list of measured and predicted phases of these elements, in the same method. Most of those were relaxed by a learned potential and then loosely by DFT, which in a few left the potential's cell as it was.", "In our tests the cohesive energies of Th to Cm missed by up to 1 eV per atom.", "The states at the Fermi level are averaged over about 0.1 eV.", "A label such as Be1 counts that element's sites, in the structure's order.", "The formation energy is relative to α-U and hcp Be.", "Our list of phases has no other structure of this formula, so none was compared.", "A partly filled 5f shell has several states in r²SCAN, and a calculation can end in one that is up to 0.1 eV per atom above the lowest, with another gap and another ranking of the magnetic orders. In our tests, r²SCAN's volumes for metals with moments on uranium ran from 4% too small to 7% too large.", "The moments on uranium are the spins alone, without the orbital moment, which opposes the spin and is usually as large or larger. The real moments on uranium, and their order, may be quite different, and in many such metals they vanish.", "Uranium has no stable isotope, so this crystal is radioactive.", "DFT can miss strong correlation in the 5f bands of uranium, so the real states at the Fermi level may be quite different.", "r²SCAN can give a metal moments that are too large, or that the real one lacks, and can choose the wrong order."], "structure": {"cell": {"a": 10.227}, "sites": [["U", "8a", 0.25, 0.25, 0.25], ["Be", "8b", 0, 0, 0], ["Be", "96i", 0, 0.1146, 0.1763]], "relaxed_in": "r²SCAN", "before_relaxation": {"source": "a measured one from the Crystallography Open Database", "space_group": "Fm-3c", "cell": {"a": 10.268}, "sites": [["U", "8a", 0.25, 0.25, 0.25], ["Be", "8b", 0, 0, 0], ["Be", "96i", 0, 0.1151, 0.1765]]}}, "values": {"formation_energy_eV_per_atom": -0.122, "energy_above_hull_meV_per_atom": 0, "cohesive_energy_eV_per_atom": 4.04, "band_gap_eV": 0.0, "states_at_fermi_level_per_eV_per_atom": 0.22, "unenhanced_sommerfeld_coefficient_mJ_per_K2_per_mol_of_atoms": 0.51, "density_g_per_cm3": 4.41, "volume_Å3_per_atom": 9.55, "magnetic_order": "antiferromagnetic", "kind_of_order_is_decided_in_this_method": true, "net_moment_μB_per_formula_unit": 0.0, "formation_energy_with_spin_orbit_eV_per_atom": -0.125, "band_gap_with_spin_orbit_eV": 0.0, "states_at_fermi_level_with_spin_orbit_per_eV_per_atom": 0.24, "dimensions_of_bonding": 3, "is_polar": false, "nearest_neighbours_Å": {"Be–Be": 2.15, "U–Be": 3.0}, "neighbours": {"U": "24 Be at 3.00 Å", "Be1": "12 Be at 2.15 Å [icosahedron]", "Be2": "10 Be at 2.15 to 2.34 Å and 2 U at 3.00 Å"}, "lowest_mixture_of_other_formulas": [{"formula": "U2Be17", "space_group": "R-3m", "share_of_atoms": 0.679, "formation_energy_eV_per_atom": -0.033, "structure_is_by_analogy": true}, {"formula": "Be", "share_of_atoms": 0.321}], "energy_above_that_mixture_meV_per_atom": -100}, "measured": ["Measured at an unlisted temperature: a = 10.268 Å (McElfresh et al., Acta Crystallographica C, 1990; COD 9007808). The relaxed volume is 1.2% smaller. In the measured cell, the relaxed fractional coordinates put every atom within 0.01 Å of its measured place.", "The measured enthalpy of formation is −0.122 eV per atom, at 298 K, by solution calorimetry, taken here to be of the form with space group Fm-3c (Ivanov and Tumbakov, Atomic Energy, 1960).", "Measurements find no magnetic order (quoted by Amon et al., Scientific Reports, 2018).", "The measured Weiss temperature is −112 K, fitted above 120 K, from the magnetic susceptibility, on a single crystal (Shimizu et al., arXiv:2512.19100, 2025).", "The measured effective moment of the f ion is 3.56 μB, fitted above 120 K, from the magnetic susceptibility, on a single crystal (Shimizu et al., arXiv:2512.19100, 2025).", "Another published value of the effective moment of the f ion is 3.1 μB, at high temperatures, from the magnetic susceptibility (quoted by Fisk et al., Physica B+C, 1985).", "The measured superconducting critical temperature is 0.94 K, by heat capacity, on an annealed single crystal (Amon et al., Scientific Reports, 2018).", "The measured Sommerfeld coefficient is about 1100 mJ/K² per mole of formula units (quoted by Hidaka et al., arXiv:1706.03913, 2017).", "A measured enthalpy of formation is usually for about 298 K, and from the elements in their standard states. It includes zero-point motion and the heat that the compound and its elements take up from 0 K, which a calculated formation energy leaves out.", "Measured: Sommerfeld coefficient 78.57 mJ/(K²·mol of atoms) (cubic, normal state).", "Measured: Sommerfeld coefficient 78.57 mJ/(K²·mol of atoms) (extrapolated to 0 K).", "Measured: band gap 0 eV (a metal, no gap).", "Measured: density 4.37 g/cm³.", "Measured: density 4.373 g/cm³ (cubic).", "Measured: formation enthalpy -165 kJ/mol (at 298 K, by solution calorimetry).", "Measured: formation enthalpy -163.6 kJ/mol (single crystal, 298.15 K, acid solution calorimetry).", "Measured: volume 9.67 Å³/atom (diffraction)."], "notes_on_the_results": {"notes": ["The relaxed crystal is itself among the listed phases, one from the Materials Project, and the Materials Project or the COD lists a sample in its space group."]}, "run_times": {"relaxation_and_ground_state": ["r²SCAN single point, 2 runs (28 atoms): 9 s (6×6×6 k-mesh, light settings) and 14 s (4×4×4 k-mesh, spin-polarised) on 4 vCPUs (AMD EPYC).", "r²SCAN single point, 7 runs (spin-polarised): from 8 s (28 atoms, 6×6×6 k-mesh, light settings) to 49 s (56 atoms, 108 k-points, light settings) on 16 vCPUs (AMD EPYC), summing to 2.6 min.", "r²SCAN relaxation (28 atoms, 6×6×6 k-mesh, spin-polarised, 5 steps): 42 s on 16 vCPUs (AMD EPYC).", "r²SCAN single point with band energies (28 atoms, 7×7×7 k-mesh, bands at 47 k-points, spin-polarised): 24 s on 16 vCPUs (AMD EPYC).", "r²SCAN single point with density of states (28 atoms, 4×4×4 k-mesh, 8×8×8 k-mesh for the density of states, spin-polarised): 22 s on 16 vCPUs (AMD EPYC).", "r²SCAN+SOC single point with density of states (28 atoms, 4×4×4 k-mesh, 8×8×8 k-mesh for the density of states): 95 s on 16 vCPUs (AMD EPYC).", "Together these used 92 vCPU-minutes."]}}